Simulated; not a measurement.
{"formula": "HfMo2Be9", "space_group": "R-3m", "property": "Bader charges", "method": {"name": "r²SCAN, with Bader's analysis of the density", "program": "our DFT code", "known_error": "In our tests on over 100 crystals, our DFT code's and VASP's mean charges of an element differed by 0.01 e in the median, and by about 0.3 e at most, in perchlorates, where our DFT code's match a calculation with all the electrons."}, "notes": ["Sites are numbered by element in the order of the structure's list, and are given only where an element's atoms differ by 0.05 e or more.", "A Bader charge is not an oxidation state: in a salt it's usually smaller, and in an alloy it also counts how the atoms share the space.", "Our own script averages the atoms' charges, and gives any maximum of the density on a bond between two like atoms of a non-metal or metalloid to those atoms.", "Electrons between the atoms, as in an electride, count as an atom's unless the density has a maximum there.", "The values leave out spin–orbit coupling."], "values": {"mean_charges_e": {"Hf": 1.34, "Mo": -0.64, "Be": -0.01}, "charges_of_unlike_sites_e": {"Be1": 0.96, "Be2": -1.87, "Be3": 0.45}, "mean_basin_volumes_Å3": {"Hf": 13.9, "Mo": 18.2, "Be": 7.9}}, "structure": {"cell": {"a": 4.472, "c": 21.117}, "sites": [["Hf", "3a", 0, 0, 0], ["Mo", "6c", 0, 0, 0.1449], ["Be", "3b", 0, 0, 0.5], ["Be", "6c", 0, 0, 0.3341], ["Be", "18h", 0.1645, 0.8355, 0.2497]], "relaxed_in": "r²SCAN", "starting_structure": "a calculated one from the Open Quantum Materials Database"}, "ground_state": {"method": "r²SCAN", "program": "our DFT code", "energy_above_hull_meV_per_atom": 0, "magnetic_order": "none"}, "run_times": {"this_property": ["Our DFT code, r²SCAN single point with Bader charges (12 atoms, 864 k-points): 2.1 min on 4 vCPUs (Intel Xeon)."]}}